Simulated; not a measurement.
{"formula": "HfZrN2", "space_group": "R-3m", "property": "plasma frequency and Fermi velocity", "method": {"name": "r²SCAN", "program": "The DFT code and BoltzTraP2 26.3.1", "known_error": "In our tests on 28 metals, its plasma frequencies missed the measured ones by 13% in the median and were mostly too high, most of all in the magnets Fe and FeSn, at 1.7 and 2.6 times the measured."}, "notes": ["BoltzTraP2 interpolated the bands from 1030 irreducible k-points. The sums over the Fermi surface are at 300 K, without spin–orbit coupling. The plasma frequency is Drude's, unscreened. All electrons are taken to have one mean free path λ, which isn't calculated. Correlations that make electrons heavier are left out."], "structure": {"cell": {"a": 3.216, "c": 15.854}, "sites": [["Hf", "3a", 0, 0, 0], ["Zr", "3b", 0, 0, 0.5], ["N", "6c", 0, 0, 0.2538]], "relaxed_in": "r²SCAN", "starting_structure": "a calculated one from the Materials Project"}, "values": {"plasma_frequency_eV": 7.79, "rms_fermi_velocity_1e5_m_per_s": 9.38, "resistivity_times_mean_free_path_1e-16_ohm_m2": 7.95, "lowest_plasma_frequency_eV": 7.07, "highest_plasma_frequency_eV": 8.13, "resistivity_times_mean_free_path_along_best_axis_1e-16_ohm_m2": 7.49, "resistivity_times_mean_free_path_along_worst_axis_1e-16_ohm_m2": 9.07}, "ground_state": {"method": "r²SCAN", "program": "dft", "energy_above_hull_meV_per_atom": 50, "magnetic_order": "none"}, "notes_on_the_results": {"notes": ["The plasma frequency is 8.13 eV in the ab plane and 7.07 along c, with a root mean square of 7.79. On their own k-mesh, these sums have 0.31 states per eV and atom at the Fermi level.", "The resistivity times λ is 7.49 × 10⁻¹⁶ Ω m² in the ab plane and 9.07 along c, with a harmonic mean of 7.95.", "The remaining notes are on the crystal's structure and ground state.", "The crystal lies 50 meV per atom above another structure of this formula, one from Alexandria in space group P6_3/mmc."]}, "run_times": {"this_property": ["r²SCAN single point with band energies, 5 runs (4 atoms, 864 k-points): from 5 s (bands at 144 k-points) to 12 s (bands at 320 k-points) on 4 vCPUs, summing to 41 s.", "BoltzTraP2, band interpolation and Boltzmann transport, 3 runs (4 atoms, 3 bands): from 9 s (144 irreducible k-points) to 13 s (1,030 irreducible k-points) on 4 vCPUs (AMD EPYC), summing to 32 s.", "Together these used 4.9 vCPU-minutes."]}}